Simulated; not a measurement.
{"formula": "Hf10AgSb5", "space_group": "I422", "property": "Mössbauer parameters", "of": {"nucleus": "121Sb"}, "method": {"name": "r²SCAN", "program": "dft", "known_error": "In our tests its isomer shifts missed 16 measured ones by 0.5 mm/s on average, and its quadrupole couplings missed 83 measured ones of various elements, three of them Sb's, by 10% in the median."}, "notes": ["The parameters are for atoms at rest. Velocities are for the γ ray of 37.13 keV. The coupling is eQVzz, for the ground level's tabulated quadrupole moment Q of −543 mb (Stone, IAEA, INDC(NDS)-0833, 2021). A site's number counts its element's sites in the structure's order.", "The isomer shift is against InSb, from the density at the nucleus by a straight line that is fitted to the measured shifts of 16 sites. In our tests that line put InSb itself at +0.47 mm/s, and not at zero. How well it ranks similar crystals hasn't been tested.", "Spin–orbit coupling is left out, which can move the gradients at and beside Hf and Sb. In our tests it moved some heavy elements' by next to nothing, and Bi's in Bi₂Se₃ by over half."], "values": {"sites": {"Sb1": {"isomer_shift_mm_per_s": 2.53, "quadrupole_coupling_mm_per_s": -2.75, "Vzz_1e21_V_per_m2": 6.28, "asymmetry": 0, "Vzz_axis": "along c (towards a neighbouring Ag)"}, "Sb2": {"isomer_shift_mm_per_s": 2.49, "quadrupole_coupling_mm_per_s": -6.15, "Vzz_1e21_V_per_m2": 14.0, "asymmetry": 0.55, "Vzz_axis": "along c"}}, "mean_isomer_shift_mm_per_s": 2.5}, "structure": {"cell": {"a": 11.017, "c": 5.591}, "sites": [["Hf", "4c", 0, 0.5, 0], ["Hf", "16k", 0.076, 0.2222, 0.249], ["Ag", "2a", 0, 0, 0], ["Sb", "2b", 0, 0, 0.5], ["Sb", "8j", 0.1647, 0.6647, 0.25]], "relaxed_in": "r²SCAN", "starting_structure": "a guess, made by putting other elements into another crystal's structure, and relaxing or resizing it with learned potentials"}, "ground_state": {"method": "r²SCAN", "program": "dft", "energy_above_hull_meV_per_atom": 0, "magnetic_order": "none"}, "notes_on_the_results": {"notes": ["By Löwdin's projections, Sb1's valence shell holds 1.42 s and 3.70 p electrons, of which the p orbital along the axis of Vzz holds 1.23 electrons, and the two across it 1.23 each on average; Sb2's valence shell holds 1.41 s and 3.64 p electrons, of which the p orbital along the axis of Vzz holds 1.16 electrons, and the two across it 1.24 each on average. These counts move charge from anions to cations, so they compare only between sites with like neighbours, and to about 0.03 electron. In our tests an imbalance of under 0.2 electron followed the gradient poorly. In a few test crystals an s electron was worth about −19 mm/s of shift, and a p electron +1."]}, "run_times": {"this_property": ["r²SCAN single point with electric field gradients, 2 runs (16 atoms): 57 s (320 k-points) and 97 s (648 k-points) on 16 vCPUs (Intel Xeon).", "r²SCAN single point (16 atoms, 320 k-points): 65 s on 16 vCPUs (Intel Xeon).", "Together these used 58 vCPU-minutes."]}}